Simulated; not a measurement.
{"formula": "AuCrO2", "space_group": "R-3m", "property": "band gap", "method": {"name": "HSE06, without phonons or spin–orbit coupling, but for the values that name the coupling", "program": "dft", "known_error": "In our tests on 44 magnetic insulators of 3d metals, HSE06 missed the measured gap, mostly an edge of absorption, by 0.7 eV on average, and was usually too wide."}, "notes": ["Whether the gap is direct is judged in the zone of the magnetic cell, which is twice as large as the crystal's primitive cell and folds its bands.", "That is with the moments along c, and is only an estimate, since a magnet's band edges may be other states in the two methods.", "The remaining notes are on the crystal's structure and ground state.", "r²SCAN+U can choose the wrong magnetic order, or give one to a crystal that really has none."], "values": {"band_gap_eV": 2.25, "gap_type": "indirect", "least_direct_gap_eV": 2.79, "band_gap_with_spin_orbit_eV": 2.13, "sizes_of_the_largest_moments_within_atomic_spheres_μB": {"Cr": 2.5}}, "structure": {"cell": {"a": 3.019, "c": 18.325}, "sites": [["Au", "3a", 0, 0, 0], ["Cr", "3b", 0, 0, 0.5], ["O", "6c", 0, 0, 0.1133]], "relaxed_in": "r²SCAN+U (U = 1 eV on Cr)", "starting_structure": "a calculated one from the Open Quantum Materials Database"}, "ground_state": {"method": "r²SCAN+U", "program": "dft", "energy_above_hull_meV_per_atom": 0, "band_gap_eV": 1.46, "band_gap_with_spin_orbit_eV": 1.34, "magnetic_order": "antiferromagnetic"}, "notes_on_the_results": {"notes": ["The gap with spin–orbit coupling is HSE06's, less the 0.12 eV that the coupling takes from the gap in r²SCAN+U on this structure."]}, "run_times": {"this_property": ["HSE06 single point with band energies (8 atoms, 100 k-points, bands at 3 k-points, spin-polarised): 29 s on 16 vCPUs (Intel Xeon)."]}}